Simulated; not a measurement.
{"formula": "Ti4MnCo5", "space_group": "P4/mmm", "property": "magnetocrystalline anisotropy and orbital moments", "method": {"name": "r²SCAN with spin–orbit coupling, in the projected form, by second variation, summed by tetrahedra", "program": "dft", "known_error": "On 20 ferromagnetic metals in our tests, given their measured structures and orders, it had the measured easy direction for 16 and the anisotropy constant within a factor of two for 10, but another order can reverse its sign. r²SCAN has no unique form for spins that can tilt. On 60 random magnets with small cells, in the DFT code but with smearing, older PAW data and coarser k-meshes, the spin–orbit part in its multicollinear form, which we trust less, differed from the projected form's by a median of 21%, and had the other sign for 6. In the projected form, second variation came within 10% of self-consistent runs for 56 of the 58 of those that had both."}, "notes": ["The anisotropy is for 0 K, and includes the dipolar energy. We haven't tested the orbital moments against measurements.", "An element's sites are numbered as they come in the structure.", "The remaining notes are on the crystal's structure and ground state.", "r²SCAN puts the magnetic metals Cr, Fe and Co too low in energy beside many of their compounds, so one that has been made can seem unstable, most of all where that element is among its competing phases.", "r²SCAN can give a metal moments that are too large, or that the real one lacks, and can choose the wrong order."], "values": {"anisotropy_constant_MJ_per_m3": -0.37, "anisotropy_energy_meV_per_magnetic_atom": -0.05, "easy_plane_at_right_angles_to": "c", "direction_is_clear_of_the_k_point_error": true, "field_that_turns_it_out_of_the_plane_T": 1.3, "spin_magnetisation_T": 0.7, "orbital_moments_μB": {"spins along c": {"Ti1": -0.012, "Ti2": -0.013, "Mn": 0.01, "Co1": 0.043, "Co2": 0.042, "Co3": 0.042}, "spins along a": {"Ti1": -0.013, "Ti2": -0.013, "Mn": 0.013, "Co1": 0.043, "Co2": 0.041, "Co3": 0.042}}}, "structure": {"cell": {"a": 2.978, "c": 14.717}, "sites": [["Ti", "2g", 0, 0, 0.1934], ["Ti", "2g", 0, 0, 0.3978], ["Mn", "1a", 0, 0, 0], ["Co", "1d", 0.5, 0.5, 0.5], ["Co", "2h", 0.5, 0.5, 0.099], ["Co", "2h", 0.5, 0.5, 0.2973]], "relaxed_in": "r²SCAN", "starting_structure": "a calculated one from the Alexandria database"}, "ground_state": {"method": "r²SCAN", "program": "dft", "energy_above_hull_meV_per_atom": 19, "magnetic_order": "ferromagnetic"}, "notes_on_the_results": {"notes": ["Spin–orbit coupling is added to the collinear state by second variation. In r²SCAN the spin moments within atomic spheres are Ti1 −0.36, Ti2 −0.32, Mn 3.54, Co1 1.41, Co2 1.39, Co3 1.38 μB. The magnetic atoms are taken to be those of Mn, Co1, Co2 and Co3.", "The spins lie in the plane at right angles to c. Along c they cost 0.050 meV per magnetic atom more, so K = −0.368 MJ/m³, to within about 0.003 from the k-points and how they are summed.", "In meV per magnetic atom, the energy along a less that along c is made of −0.0198 from spin–orbit coupling in second variation with smearing, −0.0004 from removing the smearing and −0.0298 from the dipolar fields between the atoms (without a sample's shape). Half the change in each element's spin–orbit energy is Ti +0.0037, Mn −0.0019, Co −0.0213. That splits what two elements cause together equally between them, and would add up to the first part if second order were exact.", "Orbital moments are means over a site's atoms, projected on orthogonalised (Löwdin) atomic orbitals, in second variation, and positive where parallel to the atom's spin.", "As a magnet it has no easy axis, and so no magnetic hardness.", "The dipolar part is summed over the spin density of the run without spin–orbit coupling. It leaves out each atom's field on itself, taking an atom to be all the points that lie nearest to it.", "In its projected form, r²SCAN sees the spin density only along the direction that is being tested, so a tilt of the spins away from that direction has no exchange field.", "The finest k-mesh has 4,056 points. The directions' energies are summed on it by tetrahedra, which have no smearing but converge more slowly with the k-mesh. The density, the spin and orbital moments and the elements' shares have a Gaussian smearing of 0.1 eV. The PAW data and the cutoff, of 561 eV, are the defaults of the DFT code."]}, "run_times": {"this_property": ["r²SCAN single point (10 atoms, 507 k-points, spin-polarised): 62 s on 4 vCPUs (Intel Xeon).", "NumPy and SciPy, dipolar sum over the spin density: 10 s on 4 vCPUs (Intel Xeon).", "r²SCAN single point with force-theorem magnetic anisotropy, continued from the converged state (10 atoms, 507 k-points, 4,056-point k-mesh for the non-self-consistent bands, spin-polarised): 10 min on 4 vCPUs (Intel Xeon).", "Together these used 45 vCPU-minutes."]}}